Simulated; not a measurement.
{"formula": "K3NpZr2S6", "space_group": "C2/m", "property": "band gap", "method": {"name": "HSE06, without phonons or spin–orbit coupling", "program": "dft", "known_error": "In our tests HSE06 left no gap in two magnets that are measured to have one of about 1 eV or more."}, "notes": ["The calculation keeps the crystal's symmetry, so it could miss a gap that needs orbitals or charges to order, or atoms to pair.", "The remaining notes are on the crystal's structure and ground state.", "A partly filled 5f shell has several states in r²SCAN, and a calculation can end in one that is up to 0.1 eV per atom above the lowest, with another gap and another ranking of the magnetic orders. In our tests, r²SCAN's volumes for metals with moments on uranium, plutonium or americium ran from 6% too small to 15% too large.", "The ground state's moments on neptunium are the spins alone, without the orbital moments that spin–orbit coupling brings. The real moments on neptunium, and their order, may be quite different, and in many such metals they vanish.", "DFT can miss strong correlation in the 5f bands of neptunium, so the real states at the Fermi level may be quite different.", "r²SCAN can give a metal moments that are too large, or that the real one lacks, and can choose the wrong order."], "structure": {"cell": {"a": 6.758, "b": 11.584, "c": 7.705, "beta": 106.64}, "sites": [["K", "2a", 0, 0, 0], ["K", "4g", 0, 0.3346, 0], ["Np", "2d", 0, 0.5, 0.5], ["Zr", "4h", 0, 0.1595, 0.5], ["S", "4i", 0.222, 0, 0.7067], ["S", "8j", 0.2431, 0.3251, 0.7001]], "relaxed_in": "r²SCAN", "starting_structure": "a calculated one from the Alexandria database"}, "values": {"band_gap_eV": 0.0}, "ground_state": {"method": "r²SCAN", "program": "dft", "energy_above_hull_meV_per_atom": 26, "band_gap_eV": 0.0, "band_gap_with_spin_orbit_eV": 0.0, "magnetic_order": "antiferromagnetic"}, "run_times": {"this_property": ["HSE06 single point with band energies, with its SCF unconverged, 2 runs (24 atoms, 36 k-points, bands at 8 k-points, spin-polarised): 3.2 to 5.2 min each on 32 vCPUs (Intel Xeon).", "PBEsol+U single point, 3 runs (24 atoms, 9 k-points, spin-polarised): 25 s to 2.0 min each on 4 vCPUs (Intel Xeon), summing to 3.0 min.", "PBEsol+U search for the lowest filling of the orbitals (24 atoms, 9 k-points, spin-polarised, light settings): 4.7 min on 4 vCPUs (Intel Xeon).", "HSE06 single point with band energies (24 atoms, 36 k-points, bands at 8 k-points, spin-polarised): 30 min on 32 vCPUs (Intel Xeon).", "Together these used 21 vCPU-hours."]}}